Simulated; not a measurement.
{"formula": "BaGa2O3S", "space_group": "Imm2", "property": "piezoelectric response", "method": {"name": "r²SCAN, from the Berry phases and stresses of strained cells, the Born charges and the vibrations at Γ, at 0 K", "program": "dft", "known_error": "In our tests of r²SCAN on three crystals like wurtzite, d₃₃ was 2 to 20% from the measured one, and a soft crystal's coefficients, or those whose electrons' and atoms' parts largely cancel, can be much further off."}, "notes": ["The coefficients are the independent ones of one domain, in Voigt's notation, with x along a and y in the plane of a and b. e is for a held strain, and d for a free crystal.", "The remaining notes are on the crystal's structure and ground state.", "The gap in r²SCAN is typically 20 to 30% too narrow, by our tests."], "structure": {"cell": {"a": 8.958, "b": 9.914, "c": 5.508}, "sites": [["Ba", "2a", 0, 0, 0], ["Ba", "2b", 0, 0.5, 0.3277], ["Ga", "8e", 0.195, 0.1878, 0.488], ["O", "4d", 0, 0.2013, 0.388], ["O", "8e", 0.2178, 0.1717, 0.8188], ["S", "4c", 0.3041, 0, 0.3302]], "relaxed_in": "r²SCAN", "starting_structure": "a calculated one, made by putting other elements into a structure from the Materials Project or the Crystallography Open Database and relaxing it with the learned potential PET-OMat"}, "values": {"largest_longitudinal_e_C_per_m2": 0.25, "largest_longitudinal_d_pC_per_N": 3.3, "largest_shear_d_pC_per_N": 5.1, "size_of_hydrostatic_d_pC_per_N": 0.9, "largest_longitudinal_g_mV_m_per_N": 45.6, "largest_thickness_coupling_k2_percent": 0.7, "largest_shear_thickness_coupling_k2_percent": 1.3, "largest_clamped_film_e31f_C_per_m2": 0.41, "largest_harvesting_figure_GPa": 2.3, "e_C_per_m2": {"e15": -0.01, "e24": -0.17, "e31": -0.32, "e32": -0.06, "e33": 0.25}, "d_pC_per_N": {"d15": -0.2, "d24": -4.7, "d31": -3.2, "d32": -1.0, "d33": 3.3}, "elastic_constants_GPa": {"C11": 136, "C12": 37.1, "C13": 46.6, "C22": 103, "C23": 48.7, "C33": 137, "C44": 35.5, "C55": 39.3, "C66": 25.4}}, "ground_state": {"method": "r²SCAN", "program": "dft", "energy_above_hull_meV_per_atom": 14, "magnetic_order": "none"}, "notes_on_the_results": {"notes": ["The longitudinal e is largest in size along c, at +0.25 C/m². Of that, −0.38 comes from the electrons with the atoms held, and +0.63 from the atoms' shifts, to which the vibration at 478 cm⁻¹ (87% O and 13% Ga, by kinetic energy) gives +0.48.", "A plate's most nearly longitudinal thickness vibration has a coupling k² of up to 0.7%, with the plate's normal along c. Along it, the static permittivity with the cell held is 8.0, and the stiffness against stretching is 137 GPa. A shear thickness vibration's k² is up to 1.3%, with the normal along (x, y, z) = (0.55, 0.00, 0.84).", "In a film that its substrate holds in the plane, the transverse coefficient e₃₁,f, which is the charge on its faces for a stretch in the plane, is up to 0.41 C/m² in size, with the film's normal along c. The harvesting figure e₃₁,f²/ε is up to 2.3 GPa, with the normal along c, where the film's relative permittivity is 8.1.", "In size, the largest longitudinal d is 3.3 pC/N, along c. The largest voltage coefficient g of a plate with electrodes on its faces, which is d over the free crystal's permittivity, both along its normal, is 45.6 mV m/N, along c. The largest shear coefficient of any cut is 5.1 pC/N in size, with the field along (x, y, z) = (0.57, 0.00, 0.82), and the shear in a plane that contains the field. The hydrostatic coefficient, which is the polarisation that an equal pressure on all sides gives, is 0.9 pC/N in size. For a field along the polar axis, in whichever sense gives the larger result, the least of the three principal strain coefficients is −3.2 pC/N."]}, "run_times": {"this_property": ["r²SCAN DFPT Γ-point phonons, permittivity and Born charges with their ground state (14 atoms, 45 k-points, 96-point k-mesh for the field's response in a reduced basis): 85 s on one H100 GPU.", "r²SCAN single point with Berry-phase polarisation, 7 runs (14 atoms, 5×5×5 k-mesh): 34 s to 1.7 min each on 4 vCPUs, summing to 6.3 min.", "Together these used 25 vCPU-minutes and 85 s of an H100."]}}